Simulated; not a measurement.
{"formula": "Na2TlUCl6", "space_group": "R3", "property": "effective masses", "method": {"name": "r²SCAN+U without spin–orbit coupling or phonons, as the bare bands' conductivity masses, averaged over each edge's carriers at 300 K", "program": "The DFT code and BoltzTraP2 26.3.1"}, "notes": ["A carrier's mass is the harmonic mean over directions.", "The distance to the next band is the least at one k-point, among the states within 0.1 eV of the edge.", "A density-of-states mass is that of one band with both spins which would hold as many carriers.", "The moments are held in their order, which a real crystal may have lost at 300 K. Another order, even of nearly the same energy, can halve or double a heavy mass.", "Values are capped at 50 mₑ. A heavier mass is only rough, and the interpolation's noise can make it far too light.", "These masses can depend strongly on the U, and with the same U two codes differed by a quarter in one of our tests. Real carriers in such a crystal may hop as small polarons, which are left out.", "In reality an actinide's 5f bands are much changed by spin–orbit coupling and by correlation, which are left out, so the figures for any edge that is made of them are only a rough guide.", "Coordinates of k are in the reciprocal axes of the conventional cell.", "The remaining notes are on the crystal's structure and ground state.", "The ground state's moments on uranium are the spins alone, without the orbital moments that spin–orbit coupling brings. The real moments on uranium, and their order, may be quite different, or they may vanish.", "In our tests on UO₂, CeO₂ and CeF₃, the gap in r²SCAN+U was about 1 to 3 eV too narrow (against the measured gaps in Chen and Kaltsoyannis, J. Phys. Chem. C 126, 11426, 2022; Lukens et al., Chemical Science, 2023; and Itoh et al., Journal of Luminescence, 2009).", "With spin–orbit coupling a gap in r²SCAN+U is usually too narrow, so it needn't be nearer the real one than the gap without.", "r²SCAN+U can choose the wrong magnetic order, or give one to a crystal that really has none."], "caution": "Some of these results are doubtful; see the notes after them.", "values": {"electron_mass_mₑ": 3.4, "electron_masses_by_direction_mₑ": {"in the ab plane": 3.9, "along c": 2.7}, "electron_density_of_states_mass_mₑ": 1.6, "effective_density_of_conduction_states_at_300_K_per_cm3": 5.1e+19, "conduction_bottom_at": "zone-boundary point k = (0, 0, 1.5)", "distance_to_the_next_conduction_band_of_its_spin_eV": 0.09, "distance_to_the_conduction_bottom_of_the_other_spin_eV": 0.07, "hole_mass_mₑ": "over 50", "hole_masses_by_direction_mₑ": {"in the ab plane": "over 50", "along c": "over 50"}, "hole_density_of_states_mass_mₑ": 36, "effective_density_of_valence_states_at_300_K_per_cm3": 5.4e+21, "valence_top_at": "near k = (0.61, −0.28, 0.39)", "distance_to_the_next_valence_band_of_its_spin_eV": 0.0, "distance_to_the_valence_top_of_the_other_spin_eV": 2.4}, "structure": {"cell": {"a": 7.254, "c": 19.446}, "sites": [["Na", "3a", 0, 0, 0], ["Na", "3a", 0, 0, 0.4871], ["Tl", "3a", 0, 0, 0.2061], ["U", "3a", 0, 0, 0.686], ["Cl", "9b", 0.0118, 0.3468, 0.7521], ["Cl", "9b", 0.0203, 0.602, 0.2574]], "relaxed_in": "r²SCAN+U (U = 1 eV on uranium)", "starting_structure": "a calculated one from the Alexandria database"}, "ground_state": {"method": "r²SCAN+U", "program": "dft", "energy_above_hull_meV_per_atom": 43, "magnetic_order": "ferromagnetic", "kind_of_order_is_decided_in_this_method": false}, "notes_on_the_results": {"notes": ["Holes, whose edge lies at a point near k = (0.61, −0.28, 0.39): 370 mₑ in the ab plane and 330 along c, with a harmonic mean of 350. Their density-of-states mass, that of one band with both spins which would hold as many carriers as all their valleys do, is 36.1 mₑ. At the edge's own wavevector, the next band of its spin lies 0.02 eV lower. Among the states within 0.1 eV of the edge, that vertical distance falls to zero. The other spin's edge lies about 2.40 eV lower.", "HSE06 puts the valence top at zone-boundary point k = (0.5, 0, 0.5), so the holes' masses may differ from these.", "The remaining notes are on the crystal's structure and ground state.", "The magnetic order is undecided, since the lowest states are too close to rank with confidence. The spins lie 7.3 Å or more apart and hardly couple, so they would be paramagnetic at all but the lowest temperatures."], "on_the_method": {"known_error": "We have no test on magnets or on bands as narrow as its electrons' and holes', whose masses depend strongly on the functional and the U, and whose real carriers often hop as small polarons."}}, "run_times": {"this_property": ["r²SCAN+U single point with band energies, 6 runs (10 atoms, 150 k-points, spin-polarised): from 13 s (bands at 1 k-point) to 1.8 min (bands at 320 k-points) on 16 vCPUs, summing to 4.8 min.", "BoltzTraP2, band interpolation and Boltzmann transport (10 atoms, 10 bands, 132 irreducible k-points): 5 s on 4 vCPUs (AMD EPYC).", "Together these used 78 vCPU-minutes."]}}